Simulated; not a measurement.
{"material": "amorphous Si₇₈N₁₇O₅ at 2.291 g/cm³", "nominal_atomic_percent": {"N": 17.0, "O": 5.0, "Si": 78.0}, "how_its_cells_were_made": "Learned potentials (NEPs) cooled 6 melts of about 100 atoms (starting temperature 2900 to 3200 K) at 5 to 22 K/ps, at the stated density. Of several coolings of each, the amorphous one of lowest energy was annealed by the learned potential PET-MAD. The amorphous ones were 5 from NEP89 and 1 from the NEP fitted to PBEsol. VASP, in r²SCAN+rVV10 without spin, then relaxed each glass's atoms at 0 K. Springs hindered gas molecules from forming while it was hot. The density is an input. So fast a quench leaves far more dangling bonds than a real film has, and the composition may really crystallise or unmix.", "cell": "Number 2 of 6. One cell's values scatter about the glass's.", "atoms_in_the_cell": {"N": 16, "O": 5, "Si": 76}, "structure": {"method": "A learned potential's quench, last relaxed in r²SCAN+rVV10 by our DFT code.", "cubic_cell_side_angstrom": 12.091, "positions_angstrom": {"N": [[10.85, 0.48, 6.37], [1.16, 10.3, 12.06], [10.26, 10.5, 10.68], [8.89, 11.06, 7.61], [0.03, 8.43, 10.05], [10.35, 10.42, 4.28], [0.08, 7.98, 1.51], [8.88, 5.71, 9.87], [8.68, 8.64, 6.09], [0.85, 11.1, 5.36], [10.16, 9.96, 1.36], [8.05, 5.82, 0.55], [0.54, 10.49, 2.66], [9.64, 8.39, 8.81], [9.96, 7.71, 11.65], [11.17, 9.73, 6.83]], "O": [[4.53, 2.8, 0.65], [2.11, 3.72, 1.19], [4.15, 4.25, 2.88], [5.31, 5.72, 4.79], [3.21, 1.88, 2.76]], "Si": [[1.29, 4.95, 0.42], [4.13, 10.02, 6.63], [8.31, 4.0, 9.62], [8.9, 9.36, 4.43], [0.79, 6.48, 2.15], [3.55, 10.24, 3.84], [3.04, 2.24, 8.46], [10.46, 8.22, 1.21], [2.59, 0.57, 10.09], [1.95, 11.43, 6.75], [5.59, 10.15, 8.55], [8.41, 7.14, 8.88], [6.71, 8.52, 9.84], [7.29, 7.29, 1.29], [6.26, 5.4, 6.12], [6.49, 0.28, 10.0], [11.13, 4.22, 0.16], [4.07, 10.96, 0.56], [5.98, 3.77, 9.55], [10.93, 10.86, 2.65], [3.53, 9.08, 1.8], [10.48, 8.78, 10.28], [7.29, 9.26, 12.04], [4.91, 7.13, 1.75], [4.45, 11.26, 10.34], [9.57, 9.44, 7.4], [10.88, 1.73, 11.91], [11.34, 4.61, 2.52], [5.51, 3.87, 11.91], [5.36, 1.78, 8.5], [8.31, 6.89, 6.5], [10.99, 11.97, 9.94], [7.26, 11.64, 7.82], [9.22, 10.63, 0.0], [7.86, 3.37, 3.34], [8.34, 1.1, 2.66], [4.94, 5.4, 8.2], [1.15, 9.38, 1.46], [10.95, 3.81, 7.07], [7.24, 11.06, 3.54], [0.74, 7.54, 8.71], [8.72, 2.66, 11.65], [2.57, 8.67, 5.43], [1.55, 11.34, 3.78], [5.32, 11.34, 5.01], [2.09, 1.63, 6.3], [6.29, 11.0, 1.26], [11.96, 2.49, 3.53], [4.59, 5.97, 11.83], [2.76, 7.84, 9.87], [8.97, 7.45, 2.9], [2.1, 6.63, 4.2], [10.66, 1.05, 2.16], [4.22, 5.73, 3.56], [0.63, 5.3, 7.87], [11.27, 11.0, 5.66], [9.42, 6.02, 11.53], [9.85, 0.47, 7.81], [1.31, 9.55, 10.5], [8.92, 2.77, 7.64], [11.82, 1.93, 5.91], [3.49, 3.18, 1.84], [10.18, 5.57, 5.73], [1.07, 11.32, 9.0], [6.19, 1.12, 6.36], [0.43, 8.58, 6.66], [4.94, 7.11, 9.82], [2.53, 5.69, 10.77], [7.8, 0.5, 0.29], [0.31, 6.4, 5.76], [7.25, 3.17, 5.73], [1.83, 12.02, 0.28], [1.99, 1.56, 3.82], [2.74, 4.55, 8.7], [9.4, 5.17, 3.6], [7.53, 4.17, 0.99]]}}, "density": {"method": "It's an input.", "g_per_cm3": 2.29}, "pressure": {"method": "The static pressure at that density, in r²SCAN+rVV10 by our DFT code.", "known_error": "It was within 1.5 GPa of VASP's in 19 films. It depends on the quench, and isn't a prediction of a deposited film's stress.", "gpa": -3.6}, "thermal_conductivity": {"method": "Calculated by the harmonic theory of Allen and Feldman, in r²SCAN+rVV10 without spin, by our plane-wave PAW DFT code. That relaxed the cell's atoms again at its volume, to 0.003 eV/Å, and found its force constants by perturbation theory, at 500 eV and the k-point (¼, ¼, ¼). They were interpolated to 4×4×4 wavevectors, with the long-ranged forces of the Born charges. A mode's diffusivity sums its couplings to the others by the heat flux, and we gave that sum's delta function a Gaussian's standard deviation of 1.2 meV, which is four spacings of the lower half of the modes. The modes have Bose–Einstein statistics, and the structure is frozen at every temperature. Anharmonicity, the long free paths of sound waves, any electrons' heat and a film's interfaces are left out.", "known_error": "It failed its check, and can read far too low. For 17 films of silicon nitride, silicon and carbon at room temperature, it gave a median 0.7 of the measured value, and 0.4 to 1.0 for eight in ten. It told them apart no better than one constant does. Hydrogenated silicon came out at a third of the measured value, and a bulk diamond-like carbon at under a tenth. Three carbon films read 0.8 to 1.5 at room temperature, and 0.4 to 0.9 at 100 K.", "cautions": ["Some of these results are doubtful; see the notes after them."], "at_300_k_w_per_m_k": 0.736, "along_x_y_and_z_at_300_k_w_per_m_k": [0.687, 0.722, 0.8], "by_temperature_w_per_m_k": {"100 K": 0.413, "150 K": 0.562, "200 K": 0.65, "250 K": 0.703, "300 K": 0.736, "400 K": 0.774, "500 K": 0.794, "600 K": 0.805}, "notes_on_the_results": {"cautions": ["In this cell, halving or doubling the Gaussian changes the value at 100 K by 14%."]}}, "dielectric_response": {"method": "Perturbation theory in r²SCAN+rVV10 by our DFT code, on a shifted 2×2×2 mesh, with the ions' part from the harmonic modes at Γ. One soft mode can dominate that part in a cell.", "known_error": "These weren't checked against measurements, and defect levels in a quenched cell's gap can inflate them. In 16 cells the electronic constant was a median 7% above that of a method in VASP, and the static one 11%. In this cell, the program warned that the k-points may be too few for this response.", "electronic_dielectric_constant": 14.1, "static_dielectric_constant": 17.3, "mean_born_charges_e": {"N": -3.39, "O": -2.53, "Si": 0.88}}, "run_times": ["r²SCAN+rVV10 relaxation, perturbation theory with a field and Allen–Feldman sums in our DFT code (97 atoms): 783 s on 16 vCPUs (AMD EPYC)."]}